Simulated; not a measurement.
{"formula": "LiFe6Ge4", "space_group": "R-3m", "property": "Bader charges", "method": {"name": "r²SCAN, with Bader's analysis of the density", "program": "our DFT code", "known_error": "In our tests on over 100 crystals, our DFT code's and VASP's mean charges of an element differed by 0.01 e in the median, and by about 0.3 e at most, in perchlorates, where our DFT code's match a calculation with all the electrons."}, "notes": ["Sites are numbered by element in the order of the structure's list, and are given only where an element's atoms differ by 0.05 e or more.", "A Bader charge is not an oxidation state: in a salt it's usually smaller, and in an alloy it also counts how the atoms share the space.", "Our own script averages the atoms' charges, and gives any maximum of the density on a bond between two like atoms of a non-metal or metalloid to those atoms.", "Electrons between the atoms, as in an electride, count as an atom's unless the density has a maximum there.", "The remaining notes are on the crystal's structure and ground state.", "r²SCAN can give a metal moments that are too large, or that the real one lacks, and can choose the wrong order."], "values": {"mean_charges_e": {"Li": 0.88, "Fe": 0.19, "Ge": -0.51}, "charges_of_unlike_sites_e": {"Ge1": -0.57, "Ge2": -0.44}, "mean_basin_volumes_Å3": {"Li": 3.4, "Fe": 11.7, "Ge": 17.8}}, "structure": {"cell": {"a": 5.043, "c": 19.687}, "sites": [["Li", "3a", 0, 0, 0], ["Fe", "18h", 0.1698, 0.8302, 0.2298], ["Ge", "6c", 0, 0, 0.1269], ["Ge", "6c", 0, 0, 0.3328]], "relaxed_in": "r²SCAN", "starting_structure": "a measured one from the Crystallography Open Database"}, "ground_state": {"method": "r²SCAN", "program": "our DFT code", "energy_above_hull_meV_per_atom": 0, "magnetic_order": "antiferromagnetic"}, "run_times": {"this_property": ["Our DFT code, r²SCAN single point with Bader charges (22 atoms, 392 k-points, spin-polarised): 69 s on 16 vCPUs (AMD EPYC)."]}}